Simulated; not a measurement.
{"material": "amorphous SiO₂/largely crystalline HfO₂ with an oxide layer of 50% Be and 50% Tm", "family": "dipole layers between amorphous silica and largely crystalline hafnia", "design": {"dopant": "Be", "codopant": "Tm", "share": 50}, "added_cations_1e14_per_cm2": {"Be": 3.63, "Tm": 3.63}, "method": "Learned potentials made this structure. NEP89 quenched the two films, and PET-MAD relaxed them, and then, with every mass set to 25 u, melted the middle of the stack at 5000 K, held it at 3200 K for 4.5 ps, cooled it to 1400 K in 9 ps and then to 100 K, and relaxed it. r²SCAN in our DFT code at 500 eV (PAW, Γ point, dipole correction) then relaxed it for up to 12 steps, towards 0.12 eV/Å. Atoms tagged 0 stayed where the potentials put them, and those tagged 2 moved as one body. The undoped stacks' and crystalline oxides' values were calculated beforehand in our DFT code, with the same PAW files. A threshold shift is the vacuum step of a blank, which is the same stack with a layer of HfO₂, less this stack's. The learned potential is poor for open 4f shells, so it melted Lu in place of Tm, and only the DFT relaxation tells the two apart. There Tm is trivalent, with its 4f electrons held in the core, so their levels are left out of the gap.", "check_against_measurements": "This method missed its check: for six elements, differences between mean shifts were 0.32 V off, where 0.25 was allowed and predicting no change gives 0.44. That supports a large change's direction, and not its size. The other quantities are unchecked. No measured shift was compared for Be. No measured shift was compared for Tm.", "limits": "There is no silicon channel, gate metal or fixed charge, and the layer was put at the interface by hand. The potentials have no explicit long-range electrostatics. PET-MAD's energies favour large dipoles more than r²SCAN's do, so it probably exaggerates differences between layers. The slab's free faces can set its gap. The melt's height is fixed by an assumed volume for each oxide, which the added thickness mostly repeats.", "note": "This is one small glass. Its step scatters from glass to glass by 0.6 to 1.2 V, depending on the layer, so only the mean of many is a prediction. A state's shares are as our DFT code divides it among the atoms, and another division would give other shares.", "caution": "Some of these results are doubtful; see the notes after them.", "zero_of_the_shifts": "The blank only adds HfO₂ to HfO₂, which should shift nothing, yet its vacuum step lies 0.26 ± 0.05 V from that of the stack with no layer, for an unknown cause. So the zero of these shifts is unsure by about that much, and those from the blank were mostly more negative than the measured ones. This layer's mean shift is negative from the blank and positive from the stack with no layer, so the calculation doesn't show which way it moves a threshold.", "threshold_shift_of_all_cells_V": {"mean": -0.06, "standard_error": 0.083, "cells": 127, "mean_from_the_stack_with_no_layer": 0.203}, "r2SCAN": {"vacuum_step_hafnia_less_silica_eV": -3.122, "slab_gap_eV": 2.855, "highest_filled_state_shares": {"O": 0.94, "Si": 0.01, "Hf": 0.02, "Be": 0.02, "Tm": 0.0}, "lowest_empty_state_shares": {"O": 0.39, "Si": 0.0, "Hf": 0.61, "Be": 0.0, "Tm": 0.0}, "threshold_shift_V": 2.206, "largest_force_left_eV_per_angstrom": 0.066, "dopants": {"Be": {"effective_coordination_number": 3.32, "oxygen_bond_angstrom": 1.597, "share_of_its_oxygens_on_Si": 0.5, "share_of_its_oxygens_on_Hf": 0.64}, "Tm": {"effective_coordination_number": 4.6, "oxygen_bond_angstrom": 2.215, "share_of_its_oxygens_on_Si": 0.61, "share_of_its_oxygens_on_Hf": 0.5}}, "Si_O_Si_bridges": 38, "oxygens_on_one_Si": 21, "O_O_bonds": 0}, "structure_from_the_learned_potentials": {"cell_angstrom": [10.5, 10.5, 29.0], "elements": "O O O O O O O O O O Si O O Si O Si O Si Si Si O O Si O Si Si O O O O O O O O O Si Si Si Si O O O O Si Si Si Si O O O O O O Si O Si Si Si O Si Si O O O Si O O O O O O O O O Hf O O Hf O O O O Hf Hf O Hf Hf O O O O O O O Hf Hf Hf O O O Hf O O O O Hf O O O O O Hf Hf O O O O Hf O O O Hf Hf O O Hf Hf O O O Hf O Hf O O Hf Hf O Hf O Hf O O O Be O O O Be O Tm Be O O O Tm O Tm O Tm O Be", "tags": "111111010110011001101100110001111110100000001100101011010100010101000000212212122222111121121111122112211112221212222211212122112222211111212211111111111111111111", "positions_angstrom": [[2.816, 6.627, 12.729], [3.658, 4.266, 13.104], [9.408, 10.286, 11.174], [1.347, 0.272, 10.276], [8.299, 7.144, 10.877], [8.5, 2.311, 11.879], [4.453, 9.65, 7.049], [10.072, 1.036, 13.585], [8.537, 1.467, 6.601], [5.486, 8.006, 11.016], [3.27, 5.347, 11.899], [7.376, 3.233, 5.288], [0.946, 4.693, 7.29], [4.785, 1.146, 16.017], [5.854, 0.004, 10.8], [6.876, 3.673, 9.211], [5.668, 2.308, 6.813], [6.171, 0.395, 13.539], [1.765, 3.04, 10.782], [7.638, 4.477, 6.329], [7.407, 4.77, 10.215], [6.956, 2.115, 9.668], [7.037, 1.801, 6.073], [3.736, 7.984, 9.108], [9.62, 3.484, 12.112], [10.411, 10.301, 9.847], [4.227, 7.091, 6.702], [0.634, 2.072, 6.881], [2.06, 8.692, 7.183], [9.485, 7.854, 13.591], [2.157, 4.58, 11.016], [4.364, 5.758, 10.758], [7.722, 0.078, 13.069], [9.572, 4.92, 11.389], [1.623, 2.572, 14.405], [10.15, 5.696, 7.313], [0.092, 7.649, 14.73], [1.544, 3.213, 7.619], [5.978, 0.838, 9.46], [6.539, 0.26, 5.696], [0.088, 8.867, 9.015], [5.784, 6.479, 8.678], [7.687, 3.846, 7.827], [4.573, 2.698, 7.939], [4.924, 9.432, 11.598], [4.826, 7.015, 9.882], [0.469, 8.68, 7.433], [9.09, 5.178, 6.188], [3.42, 9.835, 11.626], [5.279, 3.87, 8.853], [5.644, 9.384, 13.092], [10.352, 9.984, 6.657], [0.413, 2.721, 11.561], [9.046, 0.842, 12.399], [9.738, 0.863, 8.788], [5.708, 6.775, 15.307], [5.798, 6.813, 7.071], [8.731, 5.749, 10.261], [4.536, 1.378, 8.894], [9.944, 0.983, 7.187], [3.575, 8.362, 7.519], [9.783, 7.95, 16.162], [6.461, 5.6, 6.242], [5.271, 1.559, 12.993], [6.073, 9.755, 6.912], [3.802, 7.821, 19.346], [9.519, 5.755, 8.806], [6.605, 8.215, 6.76], [3.15, 3.108, 7.278], [6.627, 10.364, 8.328], [1.504, 2.949, 9.206], [10.481, 7.232, 6.916], [4.72, 1.414, 21.895], [3.622, 2.682, 19.352], [1.218, 8.135, 23.285], [1.215, 9.389, 21.701], [8.081, 0.029, 17.477], [6.466, 5.551, 22.184], [6.257, 0.592, 15.205], [1.22, 6.664, 21.897], [6.466, 4.176, 23.655], [8.214, 9.391, 21.702], [9.967, 5.552, 22.184], [4.719, 2.884, 23.286], [5.8, 9.243, 19.226], [1.653, 3.48, 19.707], [2.862, 9.147, 15.857], [6.412, 7.075, 16.766], [8.217, 6.667, 21.894], [1.67, 9.609, 17.317], [1.433, 4.58, 18.071], [1.22, 4.138, 21.705], [0.476, 6.055, 14.825], [8.019, 7.776, 18.852], [2.476, 6.546, 18.451], [10.25, 3.37, 17.527], [3.356, 2.305, 13.618], [2.969, 1.736, 23.712], [2.967, 4.177, 23.663], [9.276, 5.136, 17.016], [7.95, 9.782, 19.233], [9.963, 1.738, 23.712], [2.969, 6.988, 23.712], [1.036, 1.971, 18.494], [4.508, 2.697, 15.413], [7.771, 1.734, 16.345], [4.447, 7.796, 15.087], [6.467, 9.428, 23.66], [8.218, 1.419, 21.886], [4.718, 6.666, 21.893], [0.597, 7.189, 18.898], [9.965, 0.301, 22.185], [4.958, 1.136, 18.983], [6.466, 6.985, 23.711], [9.967, 6.987, 23.71], [4.723, 9.39, 21.7], [4.714, 4.139, 21.704], [2.967, 0.302, 22.184], [8.429, 2.6, 18.065], [9.992, 3.66, 19.741], [1.216, 1.414, 21.901], [5.804, 7.229, 18.643], [4.719, 8.135, 23.284], [9.677, 0.254, 19.986], [2.968, 9.428, 23.653], [8.217, 2.885, 23.281], [4.813, 4.395, 19.58], [2.564, 7.103, 16.623], [8.217, 4.143, 21.699], [6.472, 1.734, 23.709], [8.216, 8.136, 23.286], [9.966, 4.179, 23.656], [6.47, 0.299, 22.184], [6.276, 5.805, 20.039], [4.483, 5.652, 18.11], [9.522, 6.976, 17.778], [8.171, 2.623, 20.015], [6.312, 3.103, 19.638], [1.217, 2.887, 23.289], [3.336, 0.013, 19.973], [2.968, 5.549, 22.189], [9.962, 9.429, 23.657], [4.97, 5.302, 15.29], [3.65, 0.416, 14.955], [5.597, 3.877, 15.391], [9.679, 3.742, 13.708], [9.735, 2.346, 15.908], [6.791, 0.786, 20.058], [0.071, 2.294, 14.39], [6.977, 6.696, 14.229], [2.792, 6.017, 14.692], [4.317, 9.138, 20.051], [4.204, 0.215, 17.296], [2.83, 1.999, 11.51], [5.87, 1.854, 17.285], [7.717, 8.104, 12.605], [1.474, 8.512, 14.613], [1.271, 10.44, 19.08], [7.149, 3.577, 15.451], [8.686, 5.176, 14.865], [2.899, 5.17, 20.127], [2.558, 0.451, 11.095]]}, "structure_after_r2SCAN": {"cell_angstrom": [10.5, 10.5, 29.0], "elements": "O O O O O O O O O O Si O O Si O Si O Si Si Si O O Si O Si Si O O O O O O O O O Si Si Si Si O O O O Si Si Si Si O O O O O O Si O Si Si Si O Si Si O O O Si O O O O O O O O O Hf O O Hf O O O O Hf Hf O Hf Hf O O O O O O O Hf Hf Hf O O O Hf O O O O Hf O O O O O Hf Hf O O O O Hf O O O Hf Hf O O Hf Hf O O O Hf O Hf O O Hf Hf O Hf O Hf O O O Be O O O Be O Tm Be O O O Tm O Tm O Tm O Be", "tags": "111111010110011001101100110001111110100000001100101011010100010101000000212212122222111121121111122112211112221212222211212122112222211111212211111111111111111111", "positions_angstrom": [[2.889, 6.613, 12.713], [3.897, 4.324, 13.055], [9.663, 10.354, 11.236], [1.516, 0.266, 10.12], [8.362, 7.146, 10.839], [8.566, 2.351, 11.956], [4.453, 9.65, 7.049], [10.009, 1.136, 13.782], [8.537, 1.467, 6.601], [5.452, 7.941, 11.055], [3.301, 5.33, 11.869], [7.376, 3.233, 5.288], [0.946, 4.693, 7.29], [5.18, 1.357, 15.94], [5.875, -0.06, 10.761], [6.876, 3.673, 9.211], [5.668, 2.308, 6.813], [6.373, 0.417, 13.472], [1.811, 2.976, 10.771], [7.638, 4.477, 6.329], [7.413, 4.769, 10.226], [6.953, 2.118, 9.698], [7.037, 1.801, 6.073], [3.736, 7.984, 9.108], [9.742, 3.487, 12.059], [10.529, 10.332, 9.805], [4.227, 7.091, 6.702], [0.634, 2.072, 6.881], [2.06, 8.692, 7.183], [9.716, 7.575, 13.551], [2.11, 4.504, 11.165], [4.283, 5.714, 10.644], [7.886, 0.014, 12.952], [9.639, 4.896, 11.314], [1.9, 2.481, 14.21], [10.15, 5.696, 7.313], [0.428, 7.715, 14.613], [1.544, 3.213, 7.619], [5.978, 0.838, 9.46], [6.539, 0.26, 5.696], [0.088, 8.867, 9.015], [5.784, 6.479, 8.678], [7.687, 3.846, 7.827], [4.573, 2.698, 7.939], [4.981, 9.399, 11.625], [4.81, 7.007, 9.864], [0.469, 8.68, 7.433], [9.09, 5.178, 6.188], [3.489, 9.862, 11.741], [5.279, 3.87, 8.853], [5.787, 9.418, 13.08], [10.352, 9.984, 6.657], [0.439, 2.568, 11.496], [9.189, 0.898, 12.426], [9.738, 0.863, 8.788], [6.006, 6.938, 15.204], [5.798, 6.813, 7.071], [8.744, 5.73, 10.235], [4.536, 1.378, 8.894], [9.944, 0.983, 7.187], [3.575, 8.362, 7.519], [10.171, 8.192, 16.014], [6.461, 5.6, 6.242], [5.539, 1.602, 12.864], [6.073, 9.755, 6.912], [4.225, 8.259, 19.196], [9.519, 5.755, 8.806], [6.605, 8.215, 6.76], [3.15, 3.108, 7.278], [6.627, 10.364, 8.328], [1.504, 2.949, 9.206], [10.481, 7.232, 6.916], [5.232, 1.819, 21.742], [4.104, 3.105, 19.23], [1.73, 8.54, 23.132], [1.727, 9.794, 21.548], [8.598, 0.29, 17.313], [6.979, 5.955, 22.031], [6.601, 0.731, 15.107], [1.732, 7.068, 21.744], [6.978, 4.581, 23.501], [8.726, 9.796, 21.549], [10.48, 5.957, 22.031], [5.232, 3.288, 23.133], [6.26, 9.66, 19.081], [2.144, 3.857, 19.539], [3.116, 9.27, 15.585], [6.71, 7.47, 16.592], [8.729, 7.071, 21.741], [2.089, 9.817, 17.141], [1.882, 4.965, 17.937], [1.733, 4.543, 21.552], [0.881, 6.156, 14.862], [8.435, 8.129, 18.685], [2.882, 6.952, 18.351], [10.671, 3.724, 17.411], [3.666, 2.344, 13.486], [3.482, 2.141, 23.559], [3.479, 4.582, 23.51], [9.621, 5.442, 16.921], [8.447, 10.139, 19.084], [10.475, 2.142, 23.559], [3.482, 7.392, 23.559], [1.54, 2.35, 18.339], [4.88, 2.861, 15.274], [8.253, 1.959, 16.125], [4.683, 7.853, 14.9], [6.979, 9.832, 23.507], [8.73, 1.824, 21.733], [5.23, 7.071, 21.74], [0.981, 7.506, 18.819], [10.477, 0.706, 22.032], [5.453, 1.558, 18.862], [6.978, 7.39, 23.558], [10.48, 7.392, 23.557], [5.236, 9.795, 21.546], [5.227, 4.543, 21.55], [3.479, 0.706, 22.031], [8.881, 2.861, 17.904], [10.46, 3.991, 19.6], [1.729, 1.819, 21.748], [6.237, 7.65, 18.494], [5.231, 8.54, 23.131], [10.196, 0.605, 19.833], [3.48, 9.833, 23.5], [8.73, 3.29, 23.128], [5.294, 4.812, 19.425], [2.855, 7.333, 16.48], [8.73, 4.548, 21.546], [6.984, 2.139, 23.556], [8.729, 8.54, 23.132], [10.478, 4.584, 23.503], [6.982, 0.703, 22.031], [6.748, 6.212, 19.892], [4.914, 6.082, 17.988], [9.93, 7.269, 17.655], [8.635, 2.985, 19.832], [6.78, 3.494, 19.446], [1.73, 3.292, 23.136], [3.817, 0.419, 19.875], [3.481, 5.954, 22.036], [10.475, 9.833, 23.504], [5.353, 5.431, 15.28], [4.054, 0.531, 14.906], [5.997, 4.015, 15.259], [10.02, 3.841, 13.609], [10.209, 2.662, 15.836], [7.324, 1.172, 19.914], [0.346, 2.406, 14.319], [7.236, 6.82, 14.117], [3.168, 6.044, 14.663], [4.788, 9.561, 19.889], [4.512, 0.689, 17.308], [2.946, 1.985, 11.45], [6.386, 2.074, 17.13], [7.945, 8.183, 12.544], [1.695, 8.704, 14.374], [1.802, 10.808, 18.865], [7.547, 3.742, 15.281], [9.109, 5.421, 14.672], [3.379, 5.58, 19.986], [2.672, 0.43, 11.035]]}, "notes_on_the_results": {"known_limit": "Where our DFT code holds a lanthanide's 4f shell in the core, it uses pslibrary's PAW files with an added f projector. That projector was set by agreement with VASP, so a repeat in VASP isn't wholly independent. "}, "run_times": ["melt and quench of 2 cells with the learned potential PET-MAD, 64 runs (162 atoms): 2,083 to 5,245 s each on 4 vCPUs (AMD EPYC, Intel Xeon).", "r²SCAN relaxation in our DFT code, 128 runs (162 atoms): 116 to 1,040 s each on 16 vCPUs (AMD EPYC, Intel Xeon).", "HSE06 single point in our DFT code, 4 runs (162 atoms): 441 to 1,067 s each on 16 vCPUs (AMD EPYC, Intel Xeon)."]}